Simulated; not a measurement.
{"formula": "BaMn2O3", "space_group": "Immm", "property": "magnetocrystalline anisotropy and orbital moments", "method": {"name": "r²SCAN with spin–orbit coupling, in the projected form, by second variation", "program": "dft", "known_error": "On insulators with first-row d³ or high-spin d⁵ ions in our tests, it missed the measured anisotropy by up to 0.35 meV per magnetic atom. On eight of those in the DFT code, second variation missed by up to 0.13 meV, which was half of that crystal's measured value, and gave the wrong sign for one with a tiny anisotropy. r²SCAN has no unique form for spins that can tilt. On 60 random magnets with small cells, in the DFT code but with older PAW data and coarser k-meshes, the spin–orbit part in its multicollinear form, which we trust less, differed from the projected form's by a median of 21%, and had the other sign for 6. In the projected form, second variation came within 10% of self-consistent runs for 56 of the 58 of those that had both."}, "notes": ["In the calculated order, spins are opposed in half of the Mn–Mn pairs at 3.13 Å and in all at 3.55 Å. The real crystal's pattern can be another.", "Spin–orbit coupling is added to the collinear state by second variation. In r²SCAN the spin moments within atomic spheres are Mn ±3.96 μB. This calculation leaves out the U, so its moments and gap differ from the ground state's. Without spin–orbit coupling, and on a rough k-mesh, the gap is about 1.5 eV.", "The anisotropy is for 0 K, and includes the dipolar energy. We haven't tested the orbital moments against measurements.", "The remaining notes are on the crystal's structure and ground state.", "In our tests on oxides of divalent Mn or Ni, the gap in r²SCAN with a U was mostly too narrow, by up to 1.8 eV.", "r²SCAN+U can choose the wrong magnetic order, or give one to a crystal that really has none."], "caution": "Some of these results are doubtful; see the notes after them.", "values": {"anisotropy_constant_MJ_per_m3": 0.5, "anisotropy_energy_meV_per_magnetic_atom": 0.13, "easy_axis": "[−0.48 1 0]", "hard_axis": "[1 0.32 0]", "direction_is_clear_of_the_known_error": false, "orbital_moments_μB": {"spins along [−0.48 1 0]": {"Mn": 0.001}, "spins along c": {"Mn": 0.002}}}, "structure": {"cell": {"a": 3.546, "b": 4.381, "c": 10.973}, "sites": [["Ba", "2a", 0, 0, 0], ["Mn", "4i", 0, 0, 0.312], ["O", "2c", 0.5, 0.5, 0], ["O", "4j", 0.5, 0, 0.2043]], "relaxed_in": "r²SCAN+U (U = 1.7 eV on Mn)", "starting_structure": "a measured one from the Crystallography Open Database"}, "ground_state": {"method": "r²SCAN+U", "program": "dft", "energy_above_hull_meV_per_atom": 0, "magnetic_order": "antiferromagnetic"}, "notes_on_the_results": {"notes": ["The easiest direction comes out as [−0.48 1 0]. Spins along c cost 0.133 meV per magnetic atom more, and along [1 0.32 0], the hardest, 0.191. The barrier between the first two is K = 0.50 MJ/m³. In our tests on insulators semilocal functionals have missed by as much as this K, so which direction is easiest is in some doubt. The order has less symmetry than the crystal, and this is for the domain whose spins are reversed by the shortest step along [1 −1 1] and kept by that along [111].", "In meV per magnetic atom, the energy along c less that along [−0.48 1 0] is made of +0.096 from spin–orbit coupling in second variation and +0.037 from the dipolar fields between the atoms (without a sample's shape). Half the change in each element's spin–orbit energy is Ba −0.019, Mn +0.112, O +0.004. That splits what two elements cause together equally between them, and would add up to the first part if second order were exact.", "Orbital moments are means over a site's atoms, projected on orthogonalised (Löwdin) atomic orbitals, in second variation, and positive where parallel to the atom's spin.", "The dipolar part is summed over the spin density of the run without spin–orbit coupling. It leaves out each atom's field on itself, taking an atom to be all the points that lie nearest to it. With touching spheres as the atoms, it would be +0.038 meV per magnetic atom, in place of +0.037.", "In its projected form, r²SCAN sees the spin density only along the direction that is being tested, so a tilt of the spins away from that direction has no exchange field.", "The finest k-mesh has 512 points, with a smearing of 0.05 eV. The directions are compared by their free energies at that smearing. The PAW data and the cutoff, of 594 eV, are the defaults of the DFT code.", "The remaining notes are on the crystal's structure and ground state.", "In its magnetic order, a distortion strains the crystal by up to 0.4%, which is averaged out in the structure that is given."]}, "run_times": {"this_property": ["r²SCAN single point (12 atoms, 4×4×4 k-mesh, spin-polarised): 15 s on 4 vCPUs (Intel Xeon).", "NumPy and SciPy, dipolar sum over the spin density: 7 s on 4 vCPUs (Intel Xeon).", "r²SCAN single point with force-theorem magnetic anisotropy, continued from the converged state (12 atoms, 4×4×4 k-mesh, 8×8×8 k-mesh for the non-self-consistent bands, spin-polarised): 3.4 min on 4 vCPUs (Intel Xeon).", "Together these used 15 vCPU-minutes."]}}